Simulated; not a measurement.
{"formula": "Sc4Pt2ZnGa", "space_group": "R-3m", "property": "Bader charges", "method": {"name": "r²SCAN, with Bader's analysis of the density", "program": "our DFT code", "known_error": "In our tests on over 100 crystals, our DFT code's and VASP's mean charges of an element differed by 0.01 e in the median, and by about 0.3 e at most, in perchlorates, where our DFT code's match a calculation with all the electrons."}, "notes": ["A Bader charge is not an oxidation state: in a salt it's usually smaller, and in an alloy it also counts how the atoms share the space.", "Our own script averages the atoms' charges, and gives any maximum of the density on a bond between two like atoms of a non-metal or metalloid to those atoms.", "Electrons between the atoms, as in an electride, count as an atom's unless the density has a maximum there.", "The values leave out spin–orbit coupling."], "structure": {"cell": {"a": 4.674, "c": 22.929}, "sites": [["Sc", "6c", 0, 0, 0.1246], ["Sc", "6c", 0, 0, 0.3746], ["Pt", "6c", 0, 0, 0.2509], ["Zn", "3a", 0, 0, 0], ["Ga", "3b", 0, 0, 0.5]], "relaxed_in": "r²SCAN", "starting_structure": "a calculated one from the Alexandria database"}, "values": {"mean_charges_e": {"Sc": 1.59, "Pt": -2.29, "Zn": -0.78, "Ga": -0.99}, "mean_basin_volumes_Å3": {"Sc": 10.9, "Pt": 29.7, "Zn": 19.7, "Ga": 22.0}}, "ground_state": {"method": "r²SCAN", "program": "our DFT code", "energy_above_hull_meV_per_atom": 29, "magnetic_order": "none"}, "repeats": [{"of": "Bader's analysis", "report": ["The program critic2 divided VASP's r²SCAN density of our DFT code's structure among the atoms by Bader's method.", "Bader charges, in e, as each element's mean: Sc +1.57, Pt −2.27, Zn −0.77 and Ga −0.98."]}], "run_times": {"this_property": ["Our DFT code, r²SCAN single point with Bader charges (8 atoms, 784 k-points): 25 s on 4 vCPUs (AMD EPYC)."]}}